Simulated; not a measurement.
{"formula": "AgCuS", "space_group": "Pnma", "property": "point defect", "of": {"defect": "N on S's site"}, "method": {"name": "r²SCAN supercell at one k-point, searched from several starting structures in PBEsol, corrected for its size, and set against HSE06's band edges", "program": "VASP 6.6.1, with our DFT code for the band edges and the permittivity, and pydefect 0.10.1 for the correction", "known_error": "Twenty-four acceptors' levels were 0.26 eV from measured ones on average, and mostly too deep; formation energies were 0.5 eV off for Schottky and Frenkel pairs, nearly all in halides, and a like calculation of neutral oxygen vacancies was 0.8 eV off."}, "notes": ["Aligned by the mean electrostatic potential, HSE06's valence-band top lies 0.68 eV below r²SCAN's, and its conduction-band bottom 0.12 eV below r²SCAN's, whose gap is 0.66 eV with the supercell's settings. Unless it is said below, a deep level stays put while those edges move, so its depth changes by that edge's shift.", "N₂ is taken as no richer than at 1000 K and 1 bar, and all else is at 0 K.", "Only the nearest neighbours are listed, so longer bonds may be left out.", "The remaining notes are on the crystal's structure and ground state.", "A measured crystal that otherwise matches it is reported with a distortion to a lower symmetry, which the calculated one lacks.", "r²SCAN puts Cu's and Ag's filled d levels too high, so such a compound's gap is typically 0.6 to 1.1 eV too narrow, and can close."], "caution": "Some of these results are doubtful; see the notes after them.", "values": {"host_band_gap_eV": 1.22, "stable_charges": [0, -1], "transition_levels": [{"charges": "0/-1", "above_valence_band_eV": 0.03, "below_conduction_band_eV": 1.19, "kind": "shallow acceptor"}], "formation_energy_with_fermi_level_at_valence_band_top_eV": {"0": 3.62, "-1": 3.66}, "formation_energy_with_fermi_level_in_mid_gap_eV": 3.05, "growth_for_these_energies": {"favours_the_defect": "most", "chemical_potentials_from_elements_at_0_K_eV": {"N": -1.03, "S": -0.42}, "in_equilibrium_with": ["the phases into which the crystal would decompose, in its place", "N₂ gas at 1000 K and 1 bar", "solid Cu₃S₂ (structure by analogy)", "solid CuS from our own calculations"]}}, "structure": {"cell": {"a": 8.156, "b": 3.98, "c": 6.577}, "sites": [["Ag", "4c", 0.0127, 0.25, 0.1787], ["Cu", "4c", 0.24, 0.25, 0.8015], ["S", "4c", 0.2268, 0.25, 0.4519]], "relaxed_in": "r²SCAN", "starting_structure": "a measured one from the Crystallography Open Database"}, "ground_state": {"method": "r²SCAN", "program": "our DFT code", "energy_above_hull_meV_per_atom": 17, "magnetic_order": "none"}, "notes_on_the_results": {"notes": ["Charges from +1 to −1 were calculated, in a supercell of 48 atoms whose images lie 10.3 Å apart. There, at one mean-value k-point, away from Γ, VASP relaxed ten defect structures with PBEsol, and then, with r²SCAN, the best at each charge that the defect held. A relaxation stops, often at its first step in the second functional, once it is predicted to gain under 4 meV more in the first or 8 meV in the second, and that gain is counted. One that runs out of steps may have up to 50 meV left. The size correction (after Kumagai and Oba) uses a static permittivity of 12 to 22 by axis. Of two sites it is on the one that is lowest at a charge of −1, by 0.00 eV in PBEsol. Its other charges were started only there, and on another site its levels may differ.", "The level (0/−1) is shallow: no deeper state of its hole was found by a search that began in PBEsol, and a hydrogen-like model with a calculated band mass of 0.58 free-electron masses binds it by roughly 0.033 eV.", "At a charge of −1, it has 3 Cu at 1.88 to 1.92 Å and 2 Ag at 2.18 to 2.22 Å, where S had 3 Cu at 2.24 to 2.30 Å and 2 Ag at 2.50 Å, and lies 0.3 Å off the site.", "These energies put the crystal 17 meV per atom above its competing phases of other formulas, which is within the functional's error, so it is taken as level with them, which narrows the chemical potentials' range or fixes them.", "At a charge of +1 at least one starting structure didn't settle, or rearranged the whole cell, and is left out.", "With the Fermi level at the valence-band top, the formation energy is 4.27 eV at a charge of +1. By these runs that charge is never stable, and in a larger cell the defect may not keep it.", "The remaining notes are on the crystal's structure and ground state.", "The crystal's relaxation began in space group Pmc2_1 with 12 atoms in the primitive cell, and ended within 0.03 Å of the higher symmetry of space group Pnma."]}, "run_times": {"this_property": ["Our DFT code, r²SCAN single point, 2 runs (12 atoms): 11 s (54 k-points) and 27 s (200 k-points) on 4 vCPUs (AMD EPYC).", "Our DFT code, HSE06 single point with band energies (12 atoms, 72 k-points, bands at 2 k-points): 1.9 min on 16 vCPUs (AMD EPYC).", "Our DFT code, r²SCAN single point with band energies (12 atoms, 108 k-points, bands at 4 k-points): 17 s on 4 vCPUs (AMD EPYC).", "Our DFT code, r²SCAN DFPT Γ-point phonons, permittivity and Born charges with their ground state (12 atoms, 200 k-points, further k-points of its own for the field's response): 2.9 min on 16 vCPUs (AMD EPYC).", "pydefect, finite-size charge corrections, 9 runs: 2 to 3 s each on 4 vCPUs (AMD EPYC), summing to 19 s.", "Its runs, timed or not, include those on the perfect crystal, and any on an element, but not those behind its hull of competing phases."]}}